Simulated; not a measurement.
{"formula": "CaAgIn6", "space_group": "P4/mmm", "property": "electric field gradients and quadrupole couplings", "method": {"name": "r²SCAN", "program": "dft", "known_error": "In our tests on 74 crystals, 83 quadrupole couplings of various elements lay typically 10% from the measured ones, and within 25% four times in five, though small ones can be far off."}, "notes": ["The gradients are for atoms at rest. Vzz is the tensor's principal value of largest size. A coupling is the size of eQVzz/h, for the isotope's tabulated quadrupole moment Q (Stone, IAEA, INDC(NDS)-0833, 2021). A site's number counts its element's sites in the structure's order.", "Spin–orbit coupling is left out, which can move the gradients at and beside In. In our tests it moved some heavy elements' by next to nothing, and Bi's in Bi₂Se₃ by over half."], "caution": "Some of these results are doubtful; see the notes after them.", "values": {"sites": {"Ca": {"Vzz_1e21_V_per_m2": 0.89, "asymmetry": 0.0, "isotope": "43Ca", "quadrupole_coupling_size_MHz": 0.874, "highest_NQR_line_MHz": 0.187}, "Ag": {"Vzz_1e21_V_per_m2": 0.66, "asymmetry": 0.0}, "In1": {"Vzz_1e21_V_per_m2": -1.93, "asymmetry": 0.0, "Vzz_axis": "along c (towards a neighbouring In)", "isotope": "115In", "quadrupole_coupling_size_MHz": 35.9, "highest_NQR_line_MHz": 5.99}, "In2": {"Vzz_1e21_V_per_m2": 4.33, "asymmetry": 0.69, "Vzz_axis": "at right angles to c", "isotope": "115In", "quadrupole_coupling_size_MHz": 80.9, "highest_NQR_line_MHz": 12.9}}}, "structure": {"cell": {"a": 4.782, "c": 9.298}, "sites": [["Ca", "1a", 0, 0, 0], ["Ag", "1b", 0, 0, 0.5], ["In", "2h", 0.5, 0.5, 0.1473], ["In", "4i", 0, 0.5, 0.3298]], "relaxed_in": "r²SCAN", "starting_structure": "a guess, made by putting other elements into a known structure and scaling its cell"}, "ground_state": {"method": "r²SCAN", "program": "dft", "energy_above_hull_meV_per_atom": 44, "magnetic_order": "none"}, "notes_on_the_results": {"notes": ["By Löwdin's projections, In1's p orbital along the axis of Vzz holds 0.77 electrons, and the two across it 0.80 each on average; In2's p orbital along the axis of Vzz holds 0.58 electrons, and the two across it 0.73 each on average. These counts move charge from anions to cations, so they compare only between sites with like neighbours, and to about 0.03 electron. In our tests an imbalance of under 0.2 electron followed the gradient poorly.", "At Ca and Ag, a coarser mesh of k-points may change the gradient by up to a quarter, or by 0.04 × 10²¹ V/m² where it is small."]}, "run_times": {"this_property": ["r²SCAN single point with electric field gradients (8 atoms, 1,728 k-points): 20 s on 16 vCPUs (Intel Xeon).", "r²SCAN single point with electric field gradients (8 atoms, 968 k-points): 34 s on 4 vCPUs (Intel Xeon).", "r²SCAN single point (8 atoms, 392 k-points): 28 s on 4 vCPUs (Intel Xeon).", "Together these used 9.5 vCPU-minutes."]}}